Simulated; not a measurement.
{"formula": "AgGeSiP3", "space_group": "Cm", "property": "point defect", "of": {"defect": "Ag vacancy"}, "method": {"name": "HSE06 supercell at one k-point, with the atoms held where r²SCAN left them after a search in PBEsol, and corrected for its size", "program": "VASP 6.6.1, with our DFT code for the band gap and the permittivities, and pydefect 0.10.1 for the correction", "known_error": "This sort of defect wasn't checked systematically, but donors' levels deeper than 0.1 eV were 0.3 eV from measured ones on average, and anion vacancies' 0.5 eV; those tests had no host whose gap r²SCAN closes."}, "notes": ["Charges from +1 to −1 were calculated, in a supercell of 54 atoms whose images lie 11.3 Å apart. There, at one mean-value k-point, away from Γ, VASP relaxed eight defect structures with PBEsol, and then, with r²SCAN, the best at each charge that the defect held. A relaxation stops, often at its first step in the second functional, once it is predicted to gain under 4 meV more in the first or 8 meV in the second, and that gain is counted. One that runs out of steps may have up to 50 meV left. The size correction (after Kumagai and Oba) uses a static permittivity of 12.0 to 12.7 by axis, from our DFT code's perturbation theory with r²SCAN. That functional gives this crystal next to no gap, so the permittivity is a rough one, from a coarse k-mesh that avoids the points of high symmetry, and with the response to a field in HSE06.", "A shallow level's depth isn't the hybrid's own, since the model takes its mass and permittivity from the study in r²SCAN."], "caution": "Some of these results are doubtful; see the notes after them.", "structure": {"cell": {"a": 12.743, "b": 3.753, "c": 5.608, "beta": 115.89}, "sites": [["Ag", "2a", 0, 0, 0], ["Ge", "2a", 0.3336, 0, 0.3368], ["Si", "2a", 0.6635, 0, 0.665], ["P", "2a", 0.1735, 0, 0.9139], ["P", "2a", 0.5033, 0, 0.2928], ["P", "2a", 0.8218, 0, 0.5803]], "relaxed_in": "r²SCAN", "starting_structure": "a calculated one from the Open Quantum Materials Database"}, "values": {"host_band_gap_eV": 0.31, "stable_charges": [0, -1], "transition_levels": [{"charges": "0/-1", "above_valence_band_eV": 0.04, "below_conduction_band_eV": 0.27, "kind": "shallow acceptor"}]}, "ground_state": {"method": "r²SCAN", "program": "our DFT code", "energy_above_hull_meV_per_atom": 22, "magnetic_order": "none"}, "notes_on_the_results": {"notes": ["VASP then ran HSE06 on two of the defect's structures and on the perfect cell, with the atoms held. Those are the states that were stable in r²SCAN or might become so, and the hybrid hasn't tested any other charge. The valence-band top is the perfect cell's highest level, moved by r²SCAN's step from its k-point to the true top, and the gap of 0.3 eV is HSE06's by our DFT code.", "As the Fermi level rises through the gap, the defect's charge goes from 0 to −1. (0/−1) is shallow: no deeper state of its hole was found, and a hydrogen-like model with a calculated band mass of 0.51 free-electron masses binds it by roughly 0.045 eV. No positive state was found to be stable in the gap.", "Counting from the valence-band top, the study from r²SCAN's energies, in the same gap, has (0/−1) shallow, about 0.045 eV from the valence-band top by a hydrogen-like model.", "At a charge of −1, its 4 nearest P (at first 2.46 to 2.48 Å away) move about 0.15 Å inwards.", "In HSE06 some of the charge is in a band at a charge of 0, so that state is left out.", "These further numbers aren't settled. A state at a charge of 0 isn't counted, since some of the charge is in a band. If it is counted, then by HSE06's own states, at 0 and −1, (0/−1) lies 0.15 eV inside the valence band. The energy of so spread a hole depends on the cell. At its one k-point, the perfect crystal's highest filled level lies 0.47 eV below the valence-band top, and the hole gains up to 0.12 eV by exchange with itself.", "With so narrow a gap in r²SCAN the bands are far from parabolic, so the band mass is rough, and so is a shallow level's depth.", "In r²SCAN the crystal's bands meet or nearly do, so its step to the valence-band top is rough.", "The remaining notes are on the crystal's structure and ground state.", "The ground state's bands, in r²SCAN, touch or overlap only slightly, and that functional can close a real gap."]}, "run_times": {"this_property": ["Our DFT code, r²SCAN single point (6 atoms, 72 k-points): 7 s on 4 vCPUs (Intel Xeon Platinum 8375C).", "Our DFT code, HSE06 single point with band energies, 2 runs (6 atoms, 135 k-points): 49 s (bands at 5 k-points) and 71 s (bands at 4 k-points) on 16 vCPUs (AMD EPYC).", "Our DFT code, r²SCAN single point with band energies (6 atoms, 144 k-points, bands at 4 k-points): 8 s on 4 vCPUs (Intel Xeon 6975P-C).", "Our DFT code, r²SCAN DFPT permittivity and Born charges with their ground state (6 atoms, 72 k-points): 14 s on one H100 GPU.", "Our DFT code, HSE06 DFPT permittivity and Born charges with their ground state (6 atoms, 72 k-points): 8.4 min on 16 vCPUs (Intel Xeon 6975P-C).", "Our DFT code, r²SCAN DFPT Γ-point phonons with their ground state (6 atoms, 72 k-points): 19 min on 4 vCPUs (Intel Xeon Platinum 8259CL).", "pydefect, finite-size charge corrections, 10 runs: 2 to 3 s each on 4 vCPUs (AMD EPYC), summing to 27 s.", "Its runs, timed or not, include those on the perfect crystal, and the semilocal search for the defect's structures."]}}